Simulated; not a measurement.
{"step": "SiIN(CH3)2* → SiN(CH3)2* + I*", "face": "ZrSi₂(021)", "about": "Part of a network of reactions for the thermal atomic layer deposition of ZrSi2 on itself. The slab was cut from the crystal at rev-vdW-DF2's lattice (a = 3.698, b = 14.789, c = 3.674 Å), and is 8.9 Å thick, with its lowest 56% of atoms held and Si outermost. In rev-vdW-DF2 it had the lowest surface energy, by only 2.8%, of 36 endings of 9 low-index faces that aren't polar, each in its smallest cell, at chemical potentials midway between those of the film's equilibria with its two neighbouring solids. In rev-vdW-DF2's tests of this slab with Cl, CO and an adatom, a finer k-mesh than the energies' moved an energy of adsorption by up to 0.02 eV (1.3%), a wider cell (where the site was the same) by 0.03 eV (2.3%), and more held layers by 0.10 eV (7.1%), where the percentages are of those energies' mean size. By rev-vdW-DF2's static energies this ending would take up more Si even at the film's Si-poor limit, so a lone fragment here binds to a face that would probably be partly covered.", "method": "Plane-wave PAW DFT in our DFT code. rev-vdW-DF2 made the structures and vibrations, from starts that learned potentials proposed, and r²SCAN+rVV10, optB88-vdW and RPBE are single points on those structures. optB88-vdW is close kin to rev-vdW-DF2, so their agreement shows little, and RPBE has no dispersion, so it binds large fragments too weakly. A star marks what is adsorbed. Each fragment is alone in its cell on a clean face, where a film that grows is crowded and rough. Energies are electronic, with no zero-point energy unless they say so. The slab is Zr18Si36, with its lowest 30 atoms held, in a cell of 0.92 nm² by 27.5 Å, with a dipole correction. Its k-mesh is 2×2 shifted for structures and 3×3 for energies, which are extrapolated from a Gaussian smearing of 0.2 eV. Each energy had a search for lower electronic states. rev-vdW-DF2's also tested for a magnet, and the other methods have spin only where it found one. Wavenumbers are with the slab held still, so by the reduced mass the stretch of a bond to one of its atoms is too low, by up to about half where that atom is much the lighter. Reactants and products are each at their lowest found, and apart, from runs that aren't among those timed here. Atoms count as bonded within 1.22 times the sum of their covalent radii plus 0.1 Å, and hollows of different stacking aren't told apart.", "search": "The learned potential PET-MAD began 18 scans and 40 guesses with the bonds half made, and refined the lowest, which it also tried at 24 other places. Another learned potential climbed from 32 copies of the lowest tops. DFT tried 4 of the lowest paths, and a lower one may exist. Moves between sites and conformers are taken to be faster than the step. One calculator jumped between all these structures, which is the likely cause of any warning on its trajectory's energy.", "known_errors": ["Against 15 barriers of small molecules on Ru, Rh, Ir and NiAl, derived from measurements (three are those of functionals that match molecular beams, one of them RPBE), the mean absolute error was 0.41 eV (46% of the mean size) in rev-vdW-DF2, 0.50 (55%) in r²SCAN+rVV10, 0.35 (39%) in optB88-vdW and 0.16 (18%) in RPBE. On average rev-vdW-DF2 put the 7 from the gas 0.56 eV (77%) too low, the 5 splittings on the surface 0.29 eV (31%) too low and the 3 recombinations 0.28 eV (22%) too high. In rev-vdW-DF2, 29 differences between them of over 0.2 eV (0.87 on average) were 58% off, and 86% had the right sign. So rev-vdW-DF2 missed our pass mark (0.2 eV and 25%, with differences under 50% off and 85% right in sign). RPBE met it. Trends between faces are barely tested. No measured case had a halogen, a precursor or a large ligand, or was on Mo or a silicide.", "A random 162 steps were searched again on PET-MAD alone, about three times as hard and from another seed. In rev-vdW-DF2 its top was over 0.1 eV lower (about 14% of a typical barrier) in 24, and that much higher in 11. Only 10 of the lower ones were converged saddles that lead to the products, and those were at most 0.5 eV lower.", "As a test of the program alone, VASP made r²SCAN+rVV10 single points on the same structures for 1099 steps of smaller fragments without spin. Its barriers differed from our DFT code's by a mean 0.004 eV (0.6% of their mean size), and by at most 0.03."], "outcome": "The top is a saddle that was converged on DFT's forces, with a negative curvature along its mode. DFT relaxations from its two sides gave the structures before and after it. Those could stop at 0.05 eV/Å, so either may be a shelf and no true minimum.", "top_above_the_reactants_eV": {"rev-vdW-DF2": 0.15, "r²SCAN+rVV10": 0.24, "optB88-vdW": 0.19, "RPBE": 0.18, "range": "0.09 eV, 47% of their mean size (0.09 eV without RPBE)"}, "reaction_energy_eV": {"rev-vdW-DF2": -0.92, "r²SCAN+rVV10": -0.98, "optB88-vdW": -0.81, "RPBE": -0.97, "range": "0.17 eV, 18% of their mean size (0.17 eV without RPBE)", "signs": "agree"}, "rates": {"about": "By transition-state theory, at kT/h over the highest in free energy of the top and the two sides, with no tunnelling, diffusion or count of equivalent paths. Where two fragments meet, a constant is per site, and is to be multiplied by both coverages. The adsorbate's atoms vibrate harmonically on a rigid slab, with imaginary modes and those under 50 cm⁻¹ raised to that, which understates the entropy of what is loosely bound.", "°C": [200, 300, 400], "forward": {"rev-vdW-DF2_zero_point_change_to_the_top_eV": -0.01, "rev-vdW-DF2_prefactor_over_the_top_at_300_°C_per_s": "2.9e+12", "log10_rate_constant_per_s": {"rev-vdW-DF2": [10.9, 11.2, 11.4], "r²SCAN+rVV10": [10.0, 10.4, 10.7], "optB88-vdW": [10.5, 10.9, 11.1], "RPBE": [10.6, 11.0, 11.2], "range": [0.9, 0.8, 0.7], "range_without_RPBE": [0.9, 0.8, 0.7]}}, "backward": {"rev-vdW-DF2_zero_point_change_to_the_top_eV": -0.01, "rev-vdW-DF2_prefactor_over_the_top_at_300_°C_per_s": "2.3e+12", "log10_rate_constant_per_s": {"rev-vdW-DF2": [1.0, 3.0, 4.4], "r²SCAN+rVV10": [-0.6, 1.7, 3.3], "optB88-vdW": [1.7, 3.6, 4.9], "RPBE": [0.1, 2.3, 3.8], "range": [2.3, 1.9, 1.6], "range_without_RPBE": [2.3, 1.9, 1.6]}}}, "in_rev-vdW-DF2": {"apart": {"SiIN(CH3)2*": "Si to 2 Si and 1 Zr", "SiN(CH3)2*": "Si to 3 Si and 2 Zr", "I*": "I to 1 Si and 1 Zr"}, "along_the_path": {"before": {"eV_against_the_top_on_the_structures_mesh": -0.05, "parting_Si10–I11_Å": 2.67, "bonded": "Si to 2 Si and 2 Zr; I to 1 Zr"}, "top": {"eV_against_the_top_on_the_structures_mesh": 0.0, "parting_Si10–I11_Å": 3.0, "bonded": "Si to 2 Si and 2 Zr; I to 1 Si and 1 Zr"}, "after": {"eV_against_the_top_on_the_structures_mesh": -0.75, "parting_Si10–I11_Å": 4.49, "bonded": "Si to 2 Si and 2 Zr; I to 1 Si and 1 Zr"}}, "at_the_top": {"bonds_to_the_slab_Å": {"Si10–Si(s)": [2.34, 2.36], "Si10–Zr(s)": [2.76, 3.35], "I11–Si(s)": [2.95], "I11–Zr(s)": [3.18]}, "own_bonds_Å": {"C1–N5": 1.46, "N5–C6": 1.45, "N5–Si10": 1.72, "Si10–I11": 3.0}, "bader_charge_e": -0.4, "bader_charges_e": {"C1": 0.34, "N5": -1.44, "C6": 0.35, "Si10": 0.7, "I11": -0.41}, "work_function_eV": {"clean": 4.95, "with_it": 4.12}, "d_band_centre_of_the_bonded_atoms_when_clean_eV": 1.29, "largest_move_of_a_slab_atom_Å": 0.13, "wavenumbers_cm-1": "34i 41 57 59 66 75 100 150 184 197 208 278 353 374 671 966 1047 1070 1116 1156 1260 1392 1415 1417 1428 1439 1461 2882 2887 2944 2950 2999 3003", "structure_Å": "C1 0.00 0.00 3.15; H2 -0.42 -0.79 3.80; H3 0.09 0.93 3.74; H4 -0.71 0.18 2.33; N5 1.29 -0.43 2.63; C6 2.27 -0.78 3.65; H7 1.87 -1.58 4.30; H8 2.52 0.09 4.28; H9 3.19 -1.15 3.18; Si10 1.76 -0.02 1.03; I11 2.88 2.65 1.80; Zr(s) 1.30 -1.33 -1.36; Zr(s) 3.41 1.83 -1.23; Si(s) 0.57 1.34 -0.46; Si(s) 3.81 -0.77 0.12; Si(s) 2.77 4.57 -0.44"}}, "run_times": ["a search for a fragment's poses with the learned potential PET-MAD (65 atoms): 512 s on 16 vCPUs (AMD EPYC).", "a search for a step's saddles with the learned potential PET-MAD (65 atoms): 475 s on 16 vCPUs (AMD EPYC).", "rev-vdW-DF2 search for a saddle and its ends in our DFT code, with the learned potential PET-MAD choosing the steps, 3 runs (65 atoms): 206 to 489 s each on 16 vCPUs (AMD EPYC, Intel Xeon).", "rev-vdW-DF2 relaxation of a slab in our DFT code (54 atoms): 18 s on 16 vCPUs (AMD EPYC).", "rev-vdW-DF2 single point on a slab in our DFT code, with a search for lower electronic states, 3 runs (54 to 65 atoms): 10 to 462 s each on 16 vCPUs (AMD EPYC, Intel Xeon).", "r²SCAN+rVV10 single point on a slab in our DFT code, with a search for lower electronic states, 2 runs (54 to 65 atoms): 67 to 227 s each on 16 vCPUs (AMD EPYC, Intel Xeon).", "optB88-vdW single point on a slab in our DFT code, with a search for lower electronic states, 2 runs (54 to 65 atoms): 23 to 75 s each on 16 vCPUs (AMD EPYC, Intel Xeon).", "RPBE single point on a slab in our DFT code, with a search for lower electronic states, 2 runs (54 to 65 atoms): 23 to 42 s each on 16 vCPUs (AMD EPYC, Intel Xeon).", "searches for saddles and their ends with a learned potential, and not DFT (65 atoms): 19 s on one shared H100.", "rev-vdW-DF2 force constants of an adsorbate by finite differences in our DFT code, 2 runs (65 atoms): 290 to 337 s each on 16 vCPUs (AMD EPYC)."]}